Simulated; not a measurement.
{"material": "amorphous SiO₂/largely crystalline HfO₂ with an oxide layer of 50% Rb and 50% Zr", "family": "dipole layers between amorphous silica and largely crystalline hafnia", "design": {"dopant": "Rb", "codopant": "Zr", "share": 50}, "added_cations_1e14_per_cm2": {"Rb": 3.63, "Zr": 3.63}, "method": "Learned potentials made this structure. NEP89 quenched the two films, and PET-MAD relaxed them, and then, with every mass set to 25 u, melted the middle of the stack at 5000 K, held it at 3200 K for 4.5 ps, cooled it to 1400 K in 9 ps and then to 100 K, and relaxed it. r²SCAN at 500 eV (PAW, Γ point, dipole correction) then relaxed it for up to 12 steps, towards 0.12 eV/Å. Atoms tagged 0 stayed where the potentials put them, and those tagged 2 moved as one body. The undoped stacks' and crystalline oxides' values were calculated beforehand in the DFT code, with the same PAW files. A threshold shift is the vacuum step of a blank, which is the same stack with a layer of HfO₂, less this stack's.", "check_against_measurements": "This method missed its check: for six elements, differences between mean shifts were 0.32 V off, where 0.25 was allowed and predicting no change gives 0.44. That supports a large change's direction, and not its size. The other quantities are unchecked. No measured shift was compared for Rb. No measured shift was compared for Zr.", "limits": "There is no silicon channel, gate metal or fixed charge, and the layer was put at the interface by hand. The potentials have no explicit long-range electrostatics. PET-MAD's energies favour large dipoles more than r²SCAN's do, so it probably exaggerates differences between layers. The slab's free faces can set its gap. The melt's height is fixed by an assumed volume for each oxide, which the added thickness mostly repeats.", "note": "This is one small glass. Its step scatters from glass to glass by 0.6 to 1.2 V, depending on the layer, so only the mean of many is a prediction. A state's shares are as the DFT code divides it among the atoms, and another division would give other shares.", "zero_of_the_shifts": "The blank only adds HfO₂ to HfO₂, which should shift nothing, yet its vacuum step lies 0.26 ± 0.05 V from that of the stack with no layer, for an unknown cause. So the zero of these shifts is unsure by about that much, and those from the blank were mostly more negative than the measured ones.", "threshold_shift_of_all_cells_V": {"mean": -1.13, "standard_error": 0.084, "cells": 127, "mean_from_the_stack_with_no_layer": -0.869}, "r2SCAN": {"vacuum_step_hafnia_less_silica_eV": -1.498, "slab_gap_eV": 3.47, "highest_filled_state_shares": {"O": 0.93, "Si": 0.05, "Hf": 0.0, "Rb": 0.02, "Zr": 0.0}, "lowest_empty_state_shares": {"O": 0.4, "Si": 0.0, "Hf": 0.58, "Rb": 0.0, "Zr": 0.02}, "threshold_shift_V": 0.396, "largest_force_left_eV_per_angstrom": 0.092, "dopants": {"Rb": {"effective_coordination_number": 6.57, "oxygen_bond_angstrom": 3.041, "share_of_its_oxygens_on_Si": 0.59, "share_of_its_oxygens_on_Hf": 0.37}, "Zr": {"effective_coordination_number": 4.8, "oxygen_bond_angstrom": 2.043, "share_of_its_oxygens_on_Si": 0.27, "share_of_its_oxygens_on_Hf": 0.6}}, "Si_O_Si_bridges": 45, "oxygens_on_one_Si": 6, "O_O_bonds": 0}, "structure_from_the_learned_potentials": {"cell_angstrom": [10.5, 10.5, 29.0], "elements": "O Si O Si O O Si Si O Si O Si O O O O Si O O O O Si Si O O O Si O O O O O Si O O O O Si O O O O Si O O Si Si Si O O O Si O O Si O O O O O O Si Si O O O O O Si Si Si Si O O O O O Hf O Hf O Hf O O O O Hf O O O Hf O O O Hf Hf O O O O O Hf O O O Hf O O O O O Hf Hf Hf Hf Hf Hf O O Hf O O O O Hf Hf O Hf O O Hf O Hf O O O O Hf Hf Hf O O O O O Rb O O O O Zr O Rb O O Rb O O Zr Zr Rb Zr", "tags": "110001111000001110101000011001101010100010010100000011001001111111111100121211121111221212211211111221221222122112122122212212122222111122121211111111111111111111", "positions_angstrom": [[1.039, 1.811, 14.606], [6.824, 2.27, 11.02], [5.775, 4.204, 5.352], [0.482, 7.724, 5.995], [7.397, 4.171, 7.362], [2.743, 3.677, 9.795], [5.367, 10.337, 10.642], [4.388, 7.84, 11.675], [6.9, 3.511, 12.048], [7.151, 4.893, 5.915], [1.87, 5.605, 8.23], [2.647, 4.184, 8.241], [4.549, 8.046, 6.253], [10.038, 4.964, 7.227], [6.902, 2.602, 9.442], [6.993, 5.255, 10.26], [6.394, 6.576, 9.604], [0.224, 9.252, 5.451], [7.653, 7.644, 9.484], [6.677, 8.81, 7.366], [5.547, 1.315, 11.301], [1.114, 0.074, 5.903], [10.056, 5.0, 5.595], [2.691, 8.866, 8.156], [0.391, 0.531, 7.272], [1.056, 5.036, 11.364], [2.388, 4.123, 11.314], [0.072, 7.45, 7.571], [1.223, 1.496, 5.122], [10.013, 5.929, 9.645], [0.02, 1.444, 12.194], [8.544, 4.627, 5.091], [2.663, 9.324, 9.721], [0.797, 4.043, 5.115], [2.102, 2.896, 12.38], [3.434, 2.932, 5.406], [6.697, 10.035, 9.727], [5.918, 7.465, 6.884], [4.088, 4.281, 7.505], [10.306, 6.548, 5.113], [1.975, 5.751, 14.019], [8.363, 1.619, 7.457], [0.286, 5.98, 8.251], [9.709, 3.382, 10.539], [2.669, 10.062, 5.957], [7.266, 5.129, 11.904], [9.507, 0.617, 8.079], [7.537, 9.067, 8.712], [5.611, 6.534, 8.176], [2.092, 7.518, 5.943], [8.942, 9.605, 8.184], [4.738, 3.371, 6.309], [8.123, 1.378, 11.43], [9.881, 1.068, 9.562], [7.131, 2.637, 7.846], [1.788, 3.089, 7.369], [6.604, 5.998, 12.996], [5.706, 2.26, 7.079], [6.842, 6.506, 5.947], [4.04, 7.194, 13.131], [4.009, 10.314, 9.797], [9.59, 1.814, 10.918], [3.494, 5.662, 13.43], [5.324, 7.069, 10.664], [3.575, 5.001, 11.925], [3.03, 8.111, 10.832], [5.154, 9.293, 11.898], [1.339, 9.92, 10.265], [0.715, 2.519, 13.202], [10.017, 4.916, 10.916], [1.808, 2.898, 5.731], [3.081, 8.616, 6.591], [7.377, 3.045, 18.206], [2.049, 9.034, 23.905], [9.074, 0.193, 20.175], [5.55, 9.032, 23.901], [5.413, 7.989, 19.665], [0.345, 7.004, 19.717], [9.073, 8.034, 19.919], [3.8, 2.634, 23.467], [1.896, 4.115, 16.295], [3.902, 1.435, 19.791], [5.619, 0.185, 20.232], [5.105, 3.448, 16.762], [3.802, 4.104, 22.076], [7.302, 4.103, 22.085], [5.593, 4.157, 18.588], [2.058, 6.591, 23.85], [2.024, 5.416, 20.239], [0.299, 4.107, 22.088], [7.299, 2.63, 23.472], [0.288, 5.611, 18.211], [10.334, 0.689, 17.925], [9.049, 6.59, 23.856], [3.762, 6.859, 19.845], [0.198, 1.464, 19.806], [4.06, 0.221, 18.208], [7.376, 8.222, 18.101], [5.006, 9.093, 16.544], [2.053, 3.783, 23.897], [7.304, 1.378, 21.886], [5.742, 9.504, 18.362], [3.808, 6.632, 21.891], [0.292, 1.381, 21.89], [3.841, 5.692, 18.191], [5.552, 5.221, 22.373], [0.297, 9.352, 22.091], [7.303, 6.63, 21.894], [7.32, 5.486, 18.224], [3.798, 9.352, 22.084], [9.048, 3.781, 23.905], [9.055, 4.238, 18.512], [2.126, 4.554, 18.386], [3.801, 7.883, 23.478], [0.239, 8.46, 16.072], [0.299, 7.886, 23.485], [9.05, 5.222, 22.381], [3.463, 3.198, 18.971], [5.551, 1.338, 23.837], [7.3, 7.882, 23.481], [3.799, 1.377, 21.885], [0.188, 8.305, 18.009], [7.302, 9.35, 22.087], [5.551, 6.588, 23.851], [8.969, 9.485, 18.345], [0.298, 2.634, 23.475], [5.634, 2.692, 19.983], [5.551, 10.466, 22.368], [0.302, 6.633, 21.899], [9.048, 9.033, 23.909], [2.048, 10.469, 22.374], [5.547, 3.78, 23.898], [7.336, 6.861, 19.707], [2.143, 7.936, 19.738], [9.094, 2.779, 19.975], [9.031, 5.492, 20.189], [2.048, 1.342, 23.842], [9.048, 10.47, 22.375], [7.35, 1.639, 19.735], [2.053, 5.223, 22.375], [4.256, 1.233, 14.913], [9.046, 1.339, 23.848], [0.707, 3.026, 18.586], [5.583, 5.486, 20.242], [9.733, 3.674, 16.442], [7.252, 2.571, 15.008], [4.242, 4.638, 14.423], [8.914, 5.45, 11.939], [2.51, 1.665, 16.804], [1.911, 9.414, 15.544], [3.682, 3.058, 15.571], [7.306, 0.304, 18.192], [6.683, 7.079, 15.418], [2.03, 0.661, 20.209], [9.166, 9.51, 16.224], [2.588, 10.493, 12.74], [10.104, 6.758, 15.287], [10.317, 3.806, 13.562], [0.425, 5.011, 15.075], [3.523, 10.401, 16.217], [9.852, 8.462, 11.226], [0.59, 2.083, 16.647]]}, "structure_after_r2SCAN": {"cell_angstrom": [10.5, 10.5, 29.0], "elements": "O Si O Si O O Si Si O Si O Si O O O O Si O O O O Si Si O O O Si O O O O O Si O O O O Si O O O O Si O O Si Si Si O O O Si O O Si O O O O O O Si Si O O O O O Si Si Si Si O O O O O Hf O Hf O Hf O O O O Hf O O O Hf O O O Hf Hf O O O O O Hf O O O Hf O O O O O Hf Hf Hf Hf Hf Hf O O Hf O O O O Hf Hf O Hf O O Hf O Hf O O O O Hf Hf Hf O O O O O Rb O O O O Zr O Rb O O Rb O O Zr Zr Rb Zr", "tags": "110001111000001110101000011001101010100010010100000011001001111111111100121211121111221212211211111221221222122112122122212212122222111122121211111111111111111111", "positions_angstrom": [[1.289, 1.793, 14.594], [6.872, 2.375, 11.043], [5.775, 4.204, 5.352], [0.482, 7.724, 5.995], [7.397, 4.171, 7.362], [2.762, 3.695, 9.792], [5.49, 10.42, 10.595], [4.472, 7.966, 11.62], [6.836, 3.63, 12.045], [7.151, 4.893, 5.915], [1.87, 5.605, 8.23], [2.647, 4.184, 8.241], [4.549, 8.046, 6.253], [10.038, 4.964, 7.227], [6.953, 2.643, 9.447], [7.059, 5.298, 10.23], [6.42, 6.597, 9.586], [0.224, 9.252, 5.451], [7.679, 7.654, 9.468], [6.677, 8.81, 7.366], [5.612, 1.385, 11.278], [1.114, 0.074, 5.903], [10.056, 5.0, 5.595], [2.691, 8.866, 8.156], [0.391, 0.531, 7.272], [1.162, 5.114, 11.4], [2.5, 4.197, 11.312], [0.072, 7.45, 7.571], [1.223, 1.496, 5.122], [10.064, 5.97, 9.672], [0.111, 1.601, 12.234], [8.544, 4.627, 5.091], [2.794, 9.47, 9.672], [0.797, 4.043, 5.115], [2.263, 2.974, 12.384], [3.434, 2.932, 5.406], [6.842, 10.112, 9.739], [5.918, 7.465, 6.884], [4.088, 4.281, 7.505], [10.306, 6.548, 5.113], [2.386, 5.762, 14.009], [8.363, 1.619, 7.457], [0.286, 5.98, 8.251], [9.912, 3.415, 10.43], [2.669, 10.062, 5.957], [7.332, 5.199, 11.874], [9.507, 0.617, 8.079], [7.537, 9.067, 8.712], [5.611, 6.534, 8.176], [2.092, 7.518, 5.943], [8.942, 9.605, 8.184], [4.738, 3.371, 6.309], [8.211, 1.574, 11.503], [9.835, 1.019, 9.603], [7.131, 2.637, 7.846], [1.788, 3.089, 7.369], [6.723, 6.22, 12.859], [5.706, 2.26, 7.079], [6.842, 6.506, 5.947], [4.212, 7.291, 13.062], [4.215, 10.329, 9.636], [9.686, 1.891, 10.924], [3.853, 5.712, 13.326], [5.326, 7.152, 10.578], [3.753, 5.053, 11.825], [3.083, 8.289, 10.843], [5.263, 9.392, 11.849], [1.57, 10.242, 10.231], [0.902, 2.61, 13.253], [10.13, 4.935, 10.924], [1.808, 2.898, 5.731], [3.081, 8.616, 6.591], [8.184, 3.162, 18.202], [2.926, 9.188, 23.868], [9.925, 0.324, 20.149], [6.426, 9.186, 23.864], [6.248, 8.116, 19.588], [1.202, 7.118, 19.672], [9.948, 8.168, 19.894], [4.677, 2.788, 23.43], [2.638, 4.157, 16.26], [4.77, 1.554, 19.727], [6.482, 0.313, 20.175], [6.015, 3.729, 16.623], [4.679, 4.258, 22.039], [8.178, 4.257, 22.048], [6.415, 4.276, 18.543], [2.935, 6.745, 23.812], [2.903, 5.524, 20.188], [1.176, 4.261, 22.052], [8.175, 2.784, 23.435], [1.138, 5.714, 18.159], [11.224, 0.791, 17.938], [9.925, 6.744, 23.82], [4.608, 6.973, 19.799], [1.072, 1.593, 19.784], [4.95, 0.399, 18.094], [8.249, 8.362, 18.084], [5.918, 9.226, 16.468], [2.93, 3.937, 23.86], [8.18, 1.532, 21.848], [6.609, 9.631, 18.297], [4.684, 6.786, 21.854], [1.168, 1.535, 21.854], [4.683, 5.821, 18.131], [6.429, 5.375, 22.336], [1.174, 9.506, 22.054], [8.179, 6.784, 21.857], [8.175, 5.616, 18.206], [4.675, 9.506, 22.047], [9.924, 3.935, 23.868], [9.868, 4.357, 18.51], [2.968, 4.666, 18.312], [4.677, 8.037, 23.441], [1.047, 8.577, 16.024], [1.176, 8.04, 23.448], [9.926, 5.376, 22.344], [4.363, 3.287, 18.796], [6.427, 1.492, 23.8], [8.176, 8.036, 23.444], [4.675, 1.531, 21.848], [1.038, 8.407, 17.955], [8.178, 9.504, 22.05], [6.428, 6.742, 23.814], [9.848, 9.615, 18.331], [1.174, 2.788, 23.438], [6.466, 2.821, 19.963], [6.427, 10.62, 22.331], [1.178, 6.787, 21.862], [9.924, 9.187, 23.872], [2.924, 10.623, 22.337], [6.424, 3.934, 23.861], [8.189, 7.002, 19.669], [2.992, 8.056, 19.708], [9.943, 2.897, 19.938], [9.906, 5.642, 20.166], [2.924, 1.496, 23.805], [9.924, 10.624, 22.338], [8.194, 1.762, 19.711], [2.929, 5.377, 22.338], [5.175, 1.374, 14.866], [9.922, 1.493, 23.811], [1.637, 3.118, 18.608], [6.439, 5.618, 20.197], [10.483, 3.724, 16.568], [8.161, 1.837, 15.482], [4.724, 4.735, 14.258], [8.996, 5.336, 11.965], [3.327, 1.743, 16.577], [2.762, 9.491, 15.499], [4.55, 3.196, 15.521], [8.172, 0.443, 18.136], [7.154, 6.835, 15.427], [2.913, 0.792, 20.178], [10.042, 9.71, 16.202], [2.86, 10.704, 12.718], [10.734, 6.879, 15.401], [10.636, 3.935, 13.735], [0.965, 5.092, 15.195], [4.401, 10.494, 16.1], [10.115, 8.597, 10.999], [1.411, 2.171, 16.621]]}, "run_times": ["melt and quench of 2 cells with the learned potential PET-MAD, 64 runs (162 atoms): 2,123 to 4,220 s each on 4 vCPUs (AMD EPYC, Intel Xeon).", "r²SCAN relaxation, 127 runs (162 atoms): 100 to 1,238 s each on 16 vCPUs (AMD EPYC, Intel Xeon).", "HSE06 single point, 4 runs (162 atoms): 411 to 592 s each on 16 vCPUs (AMD EPYC)."]}